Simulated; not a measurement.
{"formula": "Y2O3", "space_group": "Ia-3", "property": "point defect", "of": {"defect": "F on O's site"}, "method": {"name": "DD-RSH-CAM supercell at one k-point, with the atoms relaxed from where r²SCAN left them after a search in PBEsol, and corrected for its size, with r²SCAN's changes of energy in a larger supercell of 160 atoms", "program": "VASP 6.6.1, with our DFT code for the band gap and the permittivities, and pydefect 0.10.1 for the correction", "known_error": "Seventeen donors' levels were 0.19 eV from measured ones on average, but the six deeper than 0.1 eV were 0.4 off and the worst 1.7; those tests had no larger supercell and no relaxation in the hybrid."}, "notes": ["Only the nearest neighbours are listed, so longer bonds may be left out.", "The remaining notes are on the crystal's structure and ground state.", "The gap in r²SCAN is typically 20 to 30% too narrow, by our tests."], "caution": "Some of these results are doubtful; see the notes after them.", "values": {"host_band_gap_eV": 7.06, "stable_charges": [1, 0, -1], "further_charges_may_be_stable": true, "transition_levels": [{"charges": "+1/0", "above_valence_band_eV": 6.09, "below_conduction_band_eV": 0.96}, {"charges": "0/-1", "above_valence_band_eV": 6.7, "below_conduction_band_eV": 0.35}], "capture_of_a_carrier": {"charge_before": 0, "captures": "hole", "zero_phonon_line_eV": 6.09, "relaxation_energy_eV": 1.25, "mean_phonon_energy_meV": 52, "huang_rhys_factor": 24.2, "classical_barrier_to_nonradiative_capture_eV": 4.72, "emission_peak_if_radiative_eV": 4.85, "emission_width_at_300_K_eV": 0.68}}, "structure": {"cell": {"a": 10.61}, "sites": [["Y", "8a", 0, 0, 0], ["Y", "24d", 0.2826, 0, 0.25], ["O", "48e", 0.0983, 0.1408, 0.6299]], "relaxed_in": "r²SCAN", "starting_structure": "a measured one from the Crystallography Open Database"}, "ground_state": {"method": "r²SCAN", "program": "our DFT code", "energy_above_hull_meV_per_atom": 0, "magnetic_order": "none"}, "notes_on_the_results": {"notes": ["Charges from +1 to −1 were calculated, in a supercell of 80 atoms whose images lie 10.6 Å apart. There, at one mean-value k-point, away from Γ, VASP relaxed 13 defect structures with PBEsol, and then, with r²SCAN, the best at each charge that the defect held. A relaxation stops, often at its first step in the second functional, once it is predicted to gain under 4 meV more in the first or 8 meV in the second, and that gain is counted. One that runs out of steps may have up to 50 meV left. The size correction (after Kumagai and Oba) uses a static permittivity of 12.8.", "VASP then relaxed the perfect cell and four of the defect's structures in DD-RSH-CAM, on the same lattice. The perfect cell's atoms moved by up to 0.02 Å, which gained 0.07 eV, and the defect's structures were given the same moves beforehand. The valence-band top is the perfect cell's highest level, moved by r²SCAN's step from its k-point to the true top, and the gap of 7.1 eV is DD-RSH-CAM's by our DFT code. DD-RSH-CAM's share of exact exchange falls from 100% at short range to 27% at long range, which is the inverse of the crystal's electronic permittivity, and is half way between at 0.3 Å.", "With r²SCAN, VASP also relaxed the states that are stable or nearly so in a larger supercell, of 160 atoms whose images lie 15.0 Å apart, and corrected them likewise. That changed their energies by +0.01 eV at +1, −0.01 eV at 0 and +0.01 eV at −1. DD-RSH-CAM wasn't run in that cell, and its energies at those charges are given the same changes.", "As the Fermi level rises through the gap, the defect's charge goes from +1 to 0, then −1. (+1/0) lies 6.09 eV above the valence-band top and 0.96 eV below the conduction-band bottom. (0/−1) lies 6.70 eV above the valence-band top and 0.35 eV below the conduction-band bottom.", "Counting from the valence-band top, the study from r²SCAN's energies, in HSE06's gap of 5.7 eV, has (+1/0) at 4.86 eV. That puts (+1/0) 0.79 eV below HSE06's conduction-band bottom. That study's energy at a charge of 0 isn't plain r²SCAN's, whose self-interaction tends to spread a carrier. The trapped electron's energy is taken from its orbital, as calculated in the same structure without that carrier. Not all of that study's levels are settled.", "At a charge of +1, it has 4 Y at 2.36 to 2.46 Å and 3 O at 2.85 to 2.88 Å, where O had 4 Y at 2.26 to 2.31 Å and 3 O at 2.91 Å. At a charge of 0, with one unpaired electron and 77% of the atoms' spin on four Y, it has 4 Y at 2.33 to 2.63 Å and 1 O at 2.84 Å, where O had 4 Y at 2.26 to 2.31 Å and 1 O at 2.90 Å. At a charge of −1, it has 4 Y at 2.24 to 2.54 Å and 1 O at 2.72 Å, where O had 4 Y at 2.26 to 2.31 Å, and lies 0.3 Å off the site.", "The defect's own relaxation in DD-RSH-CAM gained 0.01 eV at +1, 0.03 eV at 0 and 0.04 eV at −1. With self-interaction taken out, the study in r²SCAN traps an electron 0.79 eV from the conduction-band bottom, at a charge of 0. Methods can differ by half an eV or more on such a carrier, even on one structure.", "At a charge of 0 the defect can capture a hole from the valence-band top, which frees 6.09 eV. The atoms then move, by 2.9 amu^½ Å in mass-weighted distance, and give 1.25 eV to phonons, so the emission peaks at 4.85 eV. Of that relaxation, 0.23 eV is the correction for the cell's size, mostly for the ions' polarisation beyond it. The motion and its forces are only those within the cell. By the forces that set off that motion, the phonons' mean energy is 52 meV, and so the Huang–Rhys factor is 24. That makes the band 0.60 eV wide at half its height in the cold, and 0.68 eV at 300 K. The two states' parabolas cross 4.7 eV up, which is the classical barrier to capture without light. Any error in DD-RSH-CAM's gap passes into these energies. Stiff modes rule the phonons' mean energy, so the Huang–Rhys factor is a lower bound. This hybrid's light wasn't checked against measurement.", "No starting structure put a second electron into the first one's distortion, so a state with two may lie lower than any here, which would deepen its level or add one.", "In the study in r²SCAN, the last electron at a charge of −1 is bound hardly more deeply, if at all, than one that traps itself in the perfect crystal, which gains perhaps 0.41 eV with its self-interaction avoided. So it may belong or pass to the host, and that charge may not be stable. In our tests on nine oxides of Zn, Cd or main-group metals, DD-RSH-CAM's gap was always wider than the measured one, by 0.7 eV on average. So this gap may be too wide, and levels may lie nearer one edge or both than is given.", "The remaining notes are on the crystal's structure and ground state.", "Only estimates put some other structures of this formula higher, so one may still be lower. They rest partly on a stored DFT result in ABINIT's r²SCAN, shifted by a fit to the scale of our DFT code's r²SCAN, and partly on structures that a learned potential relaxed, and DFT didn't."]}, "run_times": {"this_property": ["Our DFT code, r²SCAN DFPT permittivity and Born charges with their ground state (40 atoms, 3×3×3 k-mesh, further k-points of its own for the field's response): 73 s on 4 vCPUs (AMD EPYC 9R45).", "Our DFT code, RPA@r²SCAN dielectric matrix at one q-point with its ground state (40 atoms, 1 k-point, 2,492 empty bands, 100 eV screening cutoff): 53 s on 16 vCPUs (AMD EPYC).", "Our DFT code, DD-RSH-CAM single point (40 atoms, 2×2×2 k-mesh): 71 s on 16 vCPUs (AMD EPYC).", "Our DFT code, DD-RSH-CAM's screened stand-in single point with band energies (40 atoms, 2×2×2 k-mesh, bands at 2 k-points): 2.0 min on 16 vCPUs (AMD EPYC).", "Our DFT code, r²SCAN single point (40 atoms, 3×3×3 k-mesh): 11 s on 4 vCPUs (Intel Xeon 6975P-C).", "Our DFT code, HSE06 single point with band energies (40 atoms, 2×2×2 k-mesh, bands at 2 k-points): 1.7 min on 16 vCPUs (AMD EPYC).", "Our DFT code, r²SCAN single point with band energies (40 atoms, 32 k-points, bands at 4 k-points): 79 s on 4 vCPUs (AMD EPYC 7R43).", "Our DFT code, r²SCAN DFPT Γ-point phonons, permittivity and Born charges with their ground state (40 atoms, 3×3×3 k-mesh, further k-points of its own for the field's response): 6 s on one H100 GPU.", "pydefect, finite-size charge corrections, 23 runs: 2 to 4 s each on 4 vCPUs, summing to 58 s.", "Its runs, timed or not, include those on the perfect crystal, and the semilocal search for the defect's structures."]}}